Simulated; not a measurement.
{"formula": "Ag2ZnIn2S5", "space_group": "Cm", "property": "point defect", "of": {"defect": "Ag vacancy", "site": ["Ag", "2a", 0.2118, 0, 0.206]}, "method": {"name": "DD-RSH-CAM supercell at one k-point, with the atoms held where r²SCAN left them after a search in PBEsol, and corrected for its size", "program": "VASP 6.6.1, with our DFT code for the band gap and the permittivities, and pydefect 0.10.1 for the correction", "known_error": "This sort of defect wasn't checked systematically, but donors' levels deeper than 0.1 eV were 0.4 eV from measured ones on average, and anion vacancies' 0.2 eV."}, "notes": ["Charges from +1 to −1 were calculated, in a supercell of 50 atoms whose images lie 9.9 Å apart. There, at one mean-value k-point, away from Γ, VASP relaxed nine defect structures with PBEsol, and then, with r²SCAN, the best at each charge that the defect held. A relaxation stops, often at its first step in the second functional, once it is predicted to gain under 4 meV more in the first or 8 meV in the second, and that gain is counted. One that runs out of steps may have up to 50 meV left. The size correction (after Kumagai and Oba) uses a static permittivity of 9.2 to 10.2 by axis. Of two sites it is on the one that is lowest at a charge of −1, by 0.26 eV in PBEsol. Its other charges were started only there, and on another site its levels may differ.", "Only the nearest neighbours are listed, so longer bonds may be left out.", "The remaining notes are on the crystal's structure and ground state.", "r²SCAN puts Cu's and Ag's filled d levels too high, so such a compound's gap is typically 0.6 to 1.1 eV too narrow, and can close."], "caution": "Some of these results are doubtful; see the notes after them.", "structure": {"cell": {"a": 20.972, "b": 3.984, "c": 5.849, "beta": 106.12}, "sites": [["Ag", "2a", 0, 0, 0], ["Ag", "2a", 0.2118, 0, 0.206], ["Zn", "2a", 0.4117, 0, 0.4127], ["In", "2a", 0.6032, 0, 0.6118], ["In", "2a", 0.8092, 0, 0.8003], ["S", "2a", 0.1066, 0, 0.8678], ["S", "2a", 0.3167, 0, 0.067], ["S", "2a", 0.5033, 0, 0.2746], ["S", "2a", 0.7061, 0, 0.4747], ["S", "2a", 0.903, 0, 0.6209]], "relaxed_in": "r²SCAN", "starting_structure": "a calculated one, made by putting other elements into a structure from the Materials Project or the Crystallography Open Database and relaxing it with the learned potential PET-OMat"}, "values": {"host_band_gap_eV": 1.7, "stable_charges": [1, -1], "further_charges_may_be_stable": true, "transition_levels": [{"charges": "+1/-1", "above_valence_band_eV": 0.14, "below_conduction_band_eV": 1.56}]}, "ground_state": {"method": "r²SCAN", "program": "our DFT code", "energy_above_hull_meV_per_atom": 21, "magnetic_order": "none"}, "notes_on_the_results": {"notes": ["VASP then ran DD-RSH-CAM on three of the defect's structures and on the perfect cell, with the atoms held. Those are the states that were stable in r²SCAN or might become so, and the hybrid hasn't tested any other charge. The valence-band top is the perfect cell's highest level, moved by r²SCAN's step from its k-point to the true top, and the gap of 1.7 eV is DD-RSH-CAM's by our DFT code. DD-RSH-CAM's share of exact exchange falls from 100% at short range to 15% at long range, which is the inverse of the crystal's electronic permittivity, and is half way between at 0.4 Å.", "As the Fermi level rises through the gap, the defect's charge goes from +1 to −1. (+1/−1) lies 0.14 eV above the valence-band top and 1.56 eV below the conduction-band bottom. It takes more than one electron at once, but there the charge 0 lies 0.03 eV higher by a hydrogen-like estimate, so near that a negative U isn't shown.", "Counting from the valence-band top, the study from r²SCAN's energies, in HSE06's gap of 1.2 eV, has (0/−1) shallow, about 0.11 eV from the valence-band top by a hydrogen-like model.", "At a charge of −1, its 4 nearest S (at first 2.52 to 2.56 Å away) move about 0.15 Å inwards. At a charge of +1, one S atom nearby moves 1.0 Å, and then has 1 S at 2.10 Å, while one other S atom moves 1.0 Å.", "In DD-RSH-CAM some of the charge is in a band at a charge of 0, so that state is left out.", "These further numbers aren't settled. A state at a charge of 0 isn't counted, since some of the charge is in a band. If it is counted, then by DD-RSH-CAM's own states, at +1, 0 and −1, (0/−1) lies 0.37 eV above the valence-band top. The energy of so spread a hole depends on the cell. At its one k-point, the perfect crystal's highest filled level lies 0.11 eV below the valence-band top, and the hole gains up to 0.26 eV by exchange with itself.", "A charge of 0 came out stable in r²SCAN, and here its energy is only an estimate, so the level that skips it may be false."]}, "run_times": {"this_property": ["Our DFT code, r²SCAN DFPT permittivity and Born charges with their ground state (10 atoms, 160 k-points, further k-points of its own for the field's response): 94 s on 16 vCPUs (AMD EPYC).", "Our DFT code, RPA@r²SCAN dielectric matrix at one q-point with its ground state (10 atoms, 6 k-points, 979 empty bands, 150 eV screening cutoff): 42 s on 16 vCPUs (AMD EPYC).", "Our DFT code, DD-RSH-CAM single point (10 atoms, 100 k-points): 3.1 min on 16 vCPUs (AMD EPYC).", "Our DFT code, r²SCAN single point (10 atoms, 40 k-points): 11 s on 4 vCPUs (Intel Xeon Platinum 8259CL).", "Our DFT code, HSE06 single point (10 atoms, 100 k-points): 4.2 min on 16 vCPUs (AMD EPYC).", "Our DFT code, r²SCAN single point with band energies (10 atoms, 100 k-points, bands at 4 k-points): 17 s on 4 vCPUs (AMD EPYC).", "Our DFT code, r²SCAN DFPT Γ-point phonons, permittivity and Born charges with their ground state (10 atoms, 160 k-points, further k-points of its own for the field's response): 12 min on 4 vCPUs (Intel Xeon Platinum 8124M).", "pydefect, finite-size charge corrections, 10 runs: 2 to 4 s each on 4 vCPUs, summing to 24 s.", "Its runs, timed or not, include those on the perfect crystal, and the semilocal search for the defect's structures."]}}